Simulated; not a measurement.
{"formula": "Rb3CuNi2F9", "space_group": "C2/m", "property": "magnetic ground state among collinear orders", "method": {"name": "r²SCAN+U (U = 2.4 eV on Ni)", "program": "dft", "known_error": "On oxides and halides with a U in our tests, it told rightly whether a magnet has a net moment or is an antiferromagnet in 158 of 184, missed measured ordered moments by 0.3 μB on average, and gave an order to 10 of 11 that really have none. Its competing phases and elements may have used any of our builds. Put on one zero, their energies agreed within 0.13 meV per atom in nine of ten, but about one magnetic run in fifty ended in another state."}, "notes": ["The moments are spins alone, and a site's is that within a sphere whose radius is about 0.4 of its atom's shortest bond.", "A label such as F1 counts that element's sites, in the structure's order."], "caution": "Some of these results are doubtful; see the notes after them.", "structure": {"cell": {"a": 10.179, "b": 5.683, "c": 7.091, "beta": 92.74}, "sites": [["Rb", "2a", 0, 0, 0], ["Rb", "4i", 0.3301, 0, 0.6665], ["Cu", "2c", 0, 0, 0.5], ["Ni", "4i", 0.3372, 0, 0.1649], ["F", "2b", 0, 0.5, 0], ["F", "4e", 0.25, 0.25, 0], ["F", "4i", 0.1837, 0, 0.3237], ["F", "8j", 0.0762, 0.2435, 0.6647]], "relaxed_in": "r²SCAN+U (U = 2.4 eV on Ni)", "starting_structure": "a calculated one from the Alexandria database"}, "values": {"magnetic_order": "antiferromagnetic", "kind_of_order_is_decided_in_this_method": true, "net_moment_μB_per_formula_unit": 0.0, "site_moments_μB": {"Cu": [0.76, -0.76], "Ni": [1.72, -1.72], "F1": [0.04, -0.04]}, "list_of_orders": [{"order": "the ground state's order (spins opposed in 2/3 of the Cu–Ni pairs at 4.08 Å and 2/3 of the Ni–Ni pairs at 4.08 Å)", "energy_meV_per_magnetic_atom": -19.2}, {"order": "spins opposed in all of the Cu–Ni pairs at 4.08 Å and all of the Ni–Ni pairs at 4.08 Å", "energy_meV_per_magnetic_atom": -18.1}, {"order": "spins opposed in 1/3 of the Cu–Ni pairs at 4.08 Å and 2/3 of the Ni–Ni pairs at 4.08 Å", "energy_meV_per_magnetic_atom": -13.3}, {"order": "Cu opposed to Ni (spins opposed in all of the Cu–Ni pairs at 4.08 Å and none of the Ni–Ni pairs at 4.08 Å)", "energy_meV_per_magnetic_atom": 0}]}, "ground_state": {"method": "r²SCAN+U", "program": "dft", "energy_above_hull_meV_per_atom": 13}, "notes_on_the_results": {"notes": ["By their coarse meshes of k-points, the list's energies can be several meV off.", "The crystal's relaxation began in space group P-3m1 with 15 atoms in the primitive cell, and didn't keep that symmetry.", "Spins are opposed in all of the Cu–Ni pairs at 4.01 Å and in all of the Ni–Ni pairs at 4.04 Å. The spins form alternating (010) layers, 2.8 Å apart. The pairs that F bridges at over 140° are Cu–F–Ni at 4.01 Å (178°) and 4.27 Å (178°), 2/3 opposed; and Ni–F–Ni at 4.04 Å (180°) and 4.15 Å (180°), 2/3 opposed.", "This is the lowest state found from 12 collinear starts. The list's distances and energies, per Cu or Ni atom, are from rougher runs with fewer k-points, on the structure to which parallel spins first relaxed. With the two compared states relaxed and with the full k-points, this state lies 17.6 meV per Cu or Ni atom below the state that parallel spins led to. Some spins of a parallel start turned over by themselves, so there is no relaxed parallel state to compare with. The list leaves out further states, from −12.1 up. In the list, the states at −18.1 and 0 are metals.", "The state that parallel spins led to gains 77 meV per Cu or Ni atom by a distortion that changes the crystal's symmetry, to which an opposed order led, and the comparison allows for that.", "The crystal has moments on Cu, which has no U, and in our tests on such compounds the gap in r²SCAN+U was typically a third of HSE06's."]}}